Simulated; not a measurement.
{"conductor": "OsSi (CsCl type)", "space_group": "Pm-3m (221)", "shape": "a free-standing (110) film", "atoms_in_the_bare_cut's_repeat": "Os7Si7", "nominal_thickness_nm_at_r²SCAN's_lattice": 1.46, "series": ["The (110) films of OsSi (CsCl type)"], "about": "The ballistic conductance counts the channels that are open along the current, with the atoms at rest. It's the most that this perfect periodic structure could pass, with ideal contacts, and isn't a resistivity: a real line conducts far less once it's longer than a mean free path, and roughness can scatter its surface's states most.", "method": "Plane-wave PAW DFT in VASP, in r²SCAN, PBEsol, RPBE and PBEsol+SOC, at 450 eV, with the datasets Si and Os, about 15 Å of vacuum and no dipole correction. The structure is r²SCAN's, and in PBEsol and RPBE it's scaled evenly to that method's own bulk volume, without being relaxed again. PBEsol+SOC adds spin–orbit coupling to PBEsol's converged potential, without further self-consistency. The self-consistent run, which gives the work function, has a Gaussian smearing of 0.06 eV, and k-points that span 60 Å or more. In its fixed potential we took the bands and their slopes at 1006 k-points in r²SCAN, on a mesh that is 2 times as fine near the Fermi level. Our own script then continued each level linearly across its cell of that mesh, found the chemical potential at 300 K, and averaged the number of open channels over the electrons' energies. The bulk's values are calculated likewise, along the same direction. The nominal thickness is that of a layer that holds the conductor's atoms at the bulk's mean volume for an atom. The excess energy is at 0 K, over as much of the bulk crystal as its atoms make. 1 fΩ m² is 10⁻¹⁵ Ω m², and one quantum is 77.5 µS.", "structure_found_by": "It's a flat cut through the crystal. It keeps r²SCAN's bulk lattice along its plane, in the shortest repeat. PBEsol relaxed all its atoms, both as cut and from a shaken start with no symmetry. The shaken one ended 0.012 eV lower, and r²SCAN then relaxed that. Longer repeats and other packings weren't searched, so it needn't be the lowest form, and a real film might reconstruct or break up. r²SCAN's relaxation has 0.1 eV of smearing, and k-points that span 40 Å or more. With those it also tried a start with parallel moments and one with mixed signs. No moment of 0.1 μB stayed that lowers the cell by 3 meV, so the final runs start with no spin.", "tests": "Our sums gave free electrons' exact conductance within 1% in one, two and three dimensions, but they can miscount at a node or a small gap, usually upwards, unless the mesh there is very fine. Several metals' bulk conductances are within about 1% of those that a second code, our DFT code, gave by another method, and CoSi's and CuAl2's within 3%. A finer mesh moved most tested bulks' by at most about 1%. In seven films, of Cu, Ru, Mo, NiAl, MoP, CoSi and NbAs, a cutoff of 600 eV, 5 Å more vacuum, denser k-points or a finer mesh for the bands moved r²SCAN's conductance by at most 1.1%, its excess energy by 0.4% and its work function by 0.03 eV (0.7%). ", "lab_check": "The conductance hasn't been checked against measurements. The work functions missed our check, on 24 clean faces of ten elements, in films of 1.5 nm or more, against Derry, Kern and Worth's recommended values (as arXiv:1902.07811 quotes them). On average r²SCAN's were 0.28 eV (5.9%) off, PBEsol's 0.20 eV (4.2%) and RPBE's 0.41 eV (8.7%), mostly too low, where our mark was 5%. Their changes between faces were 38 to 43% off, against a mark of 35%, though about 89% had the right sign.", "results": {"r²SCAN": {"ballistic_conductance_along": {"[001]": {"in_quanta_of_2e2_over_h_per_nm_of_width": 11.9, "per_area_of_the_cross_section_per_fOhm_m2": 0.632, "the_bulk's_per_fOhm_m2": 0.434, "over_the_bulk's": 1.46, "quanta_with_the_chemical_potential_shifted_by_eV": {"-0.2": 12.8, "-0.1": 12.5, "+0.1": 10.1, "+0.2": 10.0}, "conductivity_over_the_bulk's_if_all_states_had_one_lifetime": 0.862}, "[1-10]": {"in_quanta_of_2e2_over_h_per_nm_of_width": 7.57, "per_area_of_the_cross_section_per_fOhm_m2": 0.403, "the_bulk's_per_fOhm_m2": 0.457, "over_the_bulk's": 0.882, "quanta_with_the_chemical_potential_shifted_by_eV": {"-0.2": 10.5, "-0.1": 9.02, "+0.1": 5.61, "+0.2": 5.36}, "conductivity_over_the_bulk's_if_all_states_had_one_lifetime": 0.434}}, "density_of_states_at_the_chemical_potential_per_eV_and_atom_of_the_conductor": 0.341, "the_bulk's_density_of_states": 0.127, "work_function_eV": 5.09, "excess_energy_eV_per_atom": 0.204, "excess_energy_per_nominal_surface_J_m2": 1.87}, "PBEsol": {"lengths_scaled_by": 0.9995, "ballistic_conductance_along": {"[001]": {"in_quanta_of_2e2_over_h_per_nm_of_width": 11.7, "per_area_of_the_cross_section_per_fOhm_m2": 0.623, "the_bulk's_per_fOhm_m2": 0.445, "over_the_bulk's": 1.4, "quanta_with_the_chemical_potential_shifted_by_eV": {"-0.2": 13.7, "-0.1": 12.6, "+0.1": 11.0, "+0.2": 10.6}, "conductivity_over_the_bulk's_if_all_states_had_one_lifetime": 0.824}, "[1-10]": {"in_quanta_of_2e2_over_h_per_nm_of_width": 7.76, "per_area_of_the_cross_section_per_fOhm_m2": 0.413, "the_bulk's_per_fOhm_m2": 0.47, "over_the_bulk's": 0.879, "quanta_with_the_chemical_potential_shifted_by_eV": {"-0.2": 11.1, "-0.1": 9.16, "+0.1": 6.22, "+0.2": 6.03}, "conductivity_over_the_bulk's_if_all_states_had_one_lifetime": 0.441}}, "density_of_states_at_the_chemical_potential_per_eV_and_atom_of_the_conductor": 0.368, "the_bulk's_density_of_states": 0.135, "work_function_eV": 5.14, "excess_energy_eV_per_atom": 0.225, "excess_energy_per_nominal_surface_J_m2": 2.07}, "RPBE": {"lengths_scaled_by": 1.0104, "ballistic_conductance_along": {"[001]": {"in_quanta_of_2e2_over_h_per_nm_of_width": 11.8, "per_area_of_the_cross_section_per_fOhm_m2": 0.622, "the_bulk's_per_fOhm_m2": 0.456, "over_the_bulk's": 1.36, "quanta_with_the_chemical_potential_shifted_by_eV": {"-0.2": 13.5, "-0.1": 12.4, "+0.1": 11.0, "+0.2": 11.3}, "conductivity_over_the_bulk's_if_all_states_had_one_lifetime": 0.792}, "[1-10]": {"in_quanta_of_2e2_over_h_per_nm_of_width": 8.09, "per_area_of_the_cross_section_per_fOhm_m2": 0.426, "the_bulk's_per_fOhm_m2": 0.481, "over_the_bulk's": 0.887, "quanta_with_the_chemical_potential_shifted_by_eV": {"-0.2": 11.0, "-0.1": 9.09, "+0.1": 6.55, "+0.2": 6.74}, "conductivity_over_the_bulk's_if_all_states_had_one_lifetime": 0.46}}, "density_of_states_at_the_chemical_potential_per_eV_and_atom_of_the_conductor": 0.387, "the_bulk's_density_of_states": 0.145, "work_function_eV": 4.92, "excess_energy_eV_per_atom": 0.177, "excess_energy_per_nominal_surface_J_m2": 1.6}, "PBEsol+SOC": {"lengths_scaled_by": 0.9995, "ballistic_conductance_along": {"[001]": {"in_quanta_of_2e2_over_h_per_nm_of_width": 11.4, "per_area_of_the_cross_section_per_fOhm_m2": 0.61, "the_bulk's_per_fOhm_m2": 0.355, "over_the_bulk's": 1.72, "quanta_with_the_chemical_potential_shifted_by_eV": {"-0.2": 12.5, "-0.1": 12.4, "+0.1": 10.2, "+0.2": 10.1}, "conductivity_over_the_bulk's_if_all_states_had_one_lifetime": 1.13}, "[1-10]": {"in_quanta_of_2e2_over_h_per_nm_of_width": 7.36, "per_area_of_the_cross_section_per_fOhm_m2": 0.392, "the_bulk's_per_fOhm_m2": 0.342, "over_the_bulk's": 1.15, "quanta_with_the_chemical_potential_shifted_by_eV": {"-0.2": 9.41, "-0.1": 7.84, "+0.1": 6.43, "+0.2": 5.8}, "conductivity_over_the_bulk's_if_all_states_had_one_lifetime": 0.617}}, "density_of_states_at_the_chemical_potential_per_eV_and_atom_of_the_conductor": 0.335, "the_bulk's_density_of_states": 0.122}}, "agreement_on_the_conductance_per_area": {"[001]": {"range_across_methods_as_percent_of_their_mean": 4, "it_is": "above the bulk's in every method"}, "[1-10]": {"range_across_methods_as_percent_of_their_mean": 8, "it_is": "above the bulk's in some methods, and below it in others"}}, "inside_the_film": {"about": "In r²SCAN. The shares of the conductance along [001] weigh each state by its projections on the atoms' spheres, which favour d orbitals.", "layers": 7, "spacings_of_the_top_layers_in_the_bulk_and_here_A": [[2.079, 2.066], [2.079, 2.073], [2.079, 2.076]], "percent_of_the_conductance_by_layer_from_the_top": [["OsSi", 25.5], ["OsSi", 10.9], ["OsSi", 9.6], ["OsSi", 7.8], ["OsSi", 9.6], ["OsSi", 10.9], ["OsSi", 25.6]]}, "structure_in_r²SCAN": {"repeat_A": [[2.9396, 0.0, 0.0], [0.0, 4.1573, 0.0]], "currents'_directions": {"[001]": [1.0, 0.0, 0.0], "[1-10]": [0.0, 1.0, 0.0]}, "atoms_A": [["Os", 2.912, 2.082, 7.593], ["Si", 1.455, 0.004, 7.444], ["Os", 3.03, 0.003, 9.626], ["Si", 1.48, 2.081, 9.544], ["Os", 2.904, 2.08, 11.66], ["Si", 1.485, 0.001, 11.655], ["Os", 2.94, 0.0, 13.734], ["Si", 1.47, 2.078, 13.734], ["Os", 2.974, 2.077, 15.808], ["Si", 1.455, -0.002, 15.813], ["Os", 2.851, -0.003, 17.843], ["Si", 1.459, 2.075, 17.924], ["Os", 2.964, 2.074, 19.876], ["Si", 1.482, -0.004, 20.024]]}, "run_times": ["r²SCAN relaxation of a bulk crystal, in VASP, 2 runs (2 atoms): 11 to 23 s each on 16 vCPUs (AMD EPYC, Intel Xeon).", "r²SCAN bands of a bulk crystal, in VASP (2 atoms): 184 s on 16 vCPUs (Intel Xeon).", "PBEsol relaxation of a bulk crystal, in VASP, 2 runs (2 atoms): 5 to 8 s each on 16 vCPUs (AMD EPYC).", "PBEsol bands of a bulk crystal, in VASP (2 atoms): 75 s on 16 vCPUs (AMD EPYC).", "RPBE relaxation of a bulk crystal, in VASP, 2 runs (2 atoms): 6 to 12 s each on 16 vCPUs (AMD EPYC).", "RPBE bands of a bulk crystal, in VASP (2 atoms): 102 s on 16 vCPUs (AMD EPYC).", "PBEsol bands with spin–orbit coupling of a bulk crystal, in VASP (2 atoms): 356 s on 16 vCPUs (AMD EPYC).", "PBEsol relaxation of a film, in VASP, 2 runs (14 atoms): 225 to 422 s each on 16 vCPUs (AMD EPYC).", "r²SCAN relaxation of a film, in VASP (14 atoms): 837 s on 16 vCPUs (AMD EPYC).", "r²SCAN single point of a film, in VASP, 2 runs (14 atoms): 536 to 989 s each on 16 vCPUs (AMD EPYC).", "r²SCAN bands of a film, in VASP (14 atoms): 6,868 s on 16 vCPUs (AMD EPYC).", "r²SCAN single point of a bulk crystal, in VASP (2 atoms): 52 s on 16 vCPUs (AMD EPYC).", "PBEsol bands of a film, in VASP (14 atoms): 2,101 s on 16 vCPUs (Intel Xeon).", "PBEsol single point of a bulk crystal, in VASP (2 atoms): 32 s on 16 vCPUs (Intel Xeon).", "RPBE bands of a film, in VASP (14 atoms): 2,967 s on 16 vCPUs (AMD EPYC).", "RPBE single point of a bulk crystal, in VASP (2 atoms): 55 s on 16 vCPUs (Intel Xeon).", "PBEsol bands with spin–orbit coupling of a film, in VASP (14 atoms): 6,089 s on 16 vCPUs (AMD EPYC)."]}